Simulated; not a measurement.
{"formula": "Ti3AlN", "space_group": "Pm-3m", "property": "surface energy and work function", "of": {"face": "(1 1 0)", "termination": "half a plane of Ti, with TiAlN at 1.45 Å beneath it as cut"}, "method": {"name": "r²SCAN on a slab", "program": "dft", "known_error": "In our r²SCAN tests, work functions were 0.2 eV too low on average and up to 0.7 (37 faces of 16 crystals), and five elements' mean surface energies within 21% of measurement; compounds' are untested."}, "notes": ["The surface stress is rough: in our test on one face of a metal, it went from 0.8 to 1.9 N/m with the mesh and the thickness.", "The cut leaves half of one plane on each side, and a face that ends in a whole plane can have very different values.", "The cut breaks 33.5 Ti–Ti (2.91 Å), 25.1 Ti–Al (2.91 Å) and 8.4 Ti–N (2.06 Å) bonds per nm², for the two new faces together.", "The slab is bare and stoichiometric. A learned potential (PET-OMat) chose its cut and starting positions, from which r²SCAN relaxed it, with its middle held. A reconstruction may have been missed, and no other thickness was tried.", "The remaining notes are on the crystal's structure and ground state.", "A real form can lie above another if it is made at high pressure or temperature. DFT can also misrank two forms, as r²SCAN puts rutile above anatase, and hcp Co above bcc."], "values": {"surface_energy_J_per_m2": 2.34, "work_function_eV": 2.9, "tensile_surface_stress_averaged_over_directions_N_per_m": 1.2, "outer_atoms_move_out_from_slab_middle_A": {"Ti": -0.34}}, "structure": {"cell": {"a": 4.111}, "sites": [["Ti", "3c", 0, 0.5, 0.5], ["Al", "1a", 0, 0, 0], ["N", "1b", 0.5, 0.5, 0.5]], "relaxed_in": "r²SCAN", "starting_structure": "a calculated one from the Materials Project", "slab": {"atoms": 25, "thickness_A": 14.5, "surface_cell": {"a": 4.11, "b": 5.81, "gamma": 90.0}}}, "ground_state": {"method": "r²SCAN", "program": "dft", "energy_above_hull_meV_per_atom": 55, "magnetic_order": "none"}, "notes_on_the_results": {"notes": ["Another cut of this face gives 2.47 J/m², as the mean of its two sides.", "The remaining notes are on the crystal's structure and ground state.", "The crystal lies 55 meV per atom above another structure of this formula, one built by analogy with a form of Hf₃AlN, in space group Cmcm."]}, "run_times": {"this_property": ["The learned potential PET-OMat, screening and relaxations of candidate slabs, 3 runs (at most 112 atoms): from 24 s (1 face) to 2.9 min (7 faces) on 16 vCPUs, summing to 4.5 min.", "r²SCAN relaxation in a fixed cell, 5 runs (cell with vacuum): from 38 s (20 atoms, 81 k-points, 6 steps) to 12 min (60 atoms, 28 k-points, 6 steps) on 16 vCPUs, summing to 18 min.", "r²SCAN single point, 6 runs: from 11 s (20 atoms, 196 k-points, cell with vacuum) to 96 s (60 atoms, 60 k-points, cell with vacuum) on 16 vCPUs (AMD EPYC), summing to 3.8 min.", "r²SCAN single point, 3 runs (5 atoms): from 8 s (3,136 k-points) to 17 s (2,800 k-points) on 4 vCPUs (AMD EPYC), summing to 41 s.", "Together these used 7.1 vCPU-hours.", "These runs were for 5 cuts of its faces together."]}}